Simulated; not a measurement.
{"formula": "Bi3ScO7", "space_group": "C222_1", "property": "Seebeck coefficient against doping and temperature", "of": {"carriers": "electrons"}, "method": {"name": "Boltzmann equation at a constant relaxation time, on HSE06's bands with spin–orbit coupling, as our own script fitted them to its levels and r²SCAN's", "program": "The DFT code and BoltzTraP2 26.3.1", "known_error": "In our tests on five undoped semimetals at 300 K, it had the wrong sign in two, and missed the measured coefficients by 8 to 79 μV/K, while it gave another, Fe₂VAl, a false gap of about 1 eV. In later tests with the DFT code on ScAs and WSi₂, whose bands overlap by over 1 eV, it had the right signs, and missed their small coefficients by up to 7 μV/K. In our tests on 16 doped crystals with gaps under 1 eV in r²SCAN, it missed 66 measured coefficients by 20 μV/K in the median, and nine in ten by under 70."}, "notes": ["BoltzTraP2 interpolated the bands from 318 k-points that symmetry leaves distinct, and misses further points near the edges by about 2 meV.", "The undoped values hang on the gap, and the coefficient above all on the assumption that electrons and holes have the same relaxation time.", "Each mass is that of one parabolic band with as many electrons and the same conductivity or Seebeck coefficient. Those are of the electrons alone, and count the undoped crystal's own among them.", "The values without an axis are for grains of all orientations side by side.", "While one sign of carrier conducts, the coefficient depends on how the relaxation time changes with energy, and not on its length. The second set of values has scattering in proportion to the density of states, which in doped crystals missed measurements by more, nearly always falling short, and sometimes had the wrong sign.", "The highest power factor is sought among the dopings of 10¹⁷ to 10²¹ per cm³ that give the coefficient the carriers' own sign, and leave the Fermi level within 0.5 eV of the gap.", "Doping only moves the Fermi level in the static crystal's bands, which is crude at 10²¹ per cm³. Phonon drag and polarons are left out, and whether the crystal can be so doped or so heated isn't calculated."], "caution": "Some of these results are doubtful; see the notes after them.", "values": {"net_doping_per_cm3": [1e+18, 1e+19, 1e+20, 1e+21], "seebeck_coefficient_microvolt_per_K": {"300 K": [-202, -303, -167, -42], "600 K": [-93, -118, -203, -80], "900 K": [-55, -61, -111, -105]}, "seebeck_coefficient_with_scattering_by_density_of_states_microvolt_per_K": {"300 K": [-83, -209, -92, -19], "600 K": [-22, -39, -115, -33], "900 K": [-27, -30, -57, -49]}, "seebeck_coefficient_by_axis_microvolt_per_K": {"a": {"300 K": [-303, -322, -170, -45], "600 K": [-186, -202, -224, -78], "900 K": [-130, -134, -163, -102]}, "b": {"300 K": [-31, -248, -148, -16], "600 K": [53, 28, -129, -63], "900 K": [53, 47, -7, -96]}, "c": {"300 K": [103, -208, -180, -53], "600 K": [145, 118, -122, -124], "900 K": [145, 139, 66, -142]}}, "conductivity_over_relaxation_time_1e18_per_ohm_m_s": {"300 K": [0.28, 0.63, 5.0, 29], "600 K": [2.2, 2.3, 4.3, 25], "900 K": [5.6, 5.6, 6.4, 20]}, "conductivity_over_relaxation_time_by_axis_1e18_per_ohm_m_s": {"a": {"300 K": [0.56, 1.4, 12, 74], "600 K": [4.3, 4.6, 10, 61], "900 K": [11, 11, 14, 49]}, "b": {"300 K": [0.2, 0.34, 2.4, 9.1], "600 K": [1.5, 1.4, 2.0, 7.9], "900 K": [3.3, 3.3, 3.2, 7.0]}, "c": {"300 K": [0.075, 0.098, 0.7, 5.1], "600 K": [0.79, 0.75, 0.84, 5.0], "900 K": [2.4, 2.3, 2.1, 4.9]}}, "undoped_seebeck_coefficient_microvolt_per_K": {"300 K": -157, "600 K": -90, "900 K": -54}, "undoped_seebeck_coefficient_with_scattering_by_density_of_states_microvolt_per_K": {"300 K": -42, "600 K": -21, "900 K": -27}, "undoped_seebeck_coefficient_by_axis_microvolt_per_K": {"a": {"300 K": -276, "600 K": -184, "900 K": -129}, "b": {"300 K": 24, "600 K": 56, "900 K": 53}, "c": {"300 K": 152, "600 K": 148, "900 K": 146}}, "undoped_conductivity_over_relaxation_time_1e18_per_ohm_m_s": {"300 K": 0.26, "600 K": 2.2, "900 K": 5.6}, "undoped_conductivity_over_relaxation_time_by_axis_1e18_per_ohm_m_s": {"a": {"300 K": 0.5, "600 K": 4.3, "900 K": 11}, "b": {"300 K": 0.2, "600 K": 1.5, "900 K": 3.3}, "c": {"300 K": 0.08, "600 K": 0.79, "900 K": 2.4}}, "undoped_carriers_of_each_sign_per_cm3": {"300 K": 3e+18, "600 K": 3.6e+19, "900 K": 1.3e+20}, "fermi_level_above_the_conduction_band_bottom_eV": {"300 K": [-0.06, -0.03, 0.04, 0.17], "600 K": [-0.08, -0.07, -0.01, 0.15], "900 K": [-0.08, -0.07, -0.04, 0.12]}, "conductivity_mass_in_electron_masses": {"300 K": [0.5, 0.51, 0.56, 0.96], "600 K": [0.74, 0.74, 0.77, 1.1], "900 K": [1.0, 1.0, 1.1, 1.4]}, "seebeck_mass_in_electron_masses": {"300 K": [1.4, 1.4, 1.5, 1.4], "600 K": [1.6, 1.6, 1.6, 1.4], "900 K": [1.5, 1.5, 1.5, 1.4]}, "highest_power_factor_over_relaxation_time_1e10_W_per_m_K2_s": {"300 K": 14, "600 K": 26, "900 K": 25}, "doping_at_that_power_factor_per_cm3": {"300 K": 2e+20, "600 K": 3e+20, "900 K": 6e+20}, "seebeck_coefficient_at_that_power_factor_microvolt_per_K": {"300 K": -134, "600 K": -154, "900 K": -132}, "gap_of_these_bands_eV": 0.12}, "structure": {"cell": {"a": 7.759, "b": 10.566, "c": 7.603}, "sites": [["Bi", "4a", 0.0443, 0, 0], ["Bi", "8c", 0.231, 0.2663, 0.7655], ["Sc", "4a", 0.5089, 0, 0], ["O", "4b", 0, 0.148, 0.25], ["O", "4b", 0, 0.5857, 0.25], ["O", "4b", 0, 0.8496, 0.25], ["O", "8c", 0.1937, 0.3584, 0.0417], ["O", "8c", 0.2146, 0.386, 0.445]], "relaxed_in": "r²SCAN", "starting_structure": "a calculated one from the Alexandria database"}, "ground_state": {"method": "r²SCAN", "program": "dft", "energy_above_hull_meV_per_atom": 91, "magnetic_order": "none"}, "notes_on_the_results": {"notes": ["The bands are r²SCAN's, corrected by a fit to HSE06's own levels at 38 k-points. Near the edges the fit misses a point that is left out of it by about 4 meV, on average.", "The bands have a gap of 0.12 eV, against an overlap of 0.07 eV in r²SCAN with spin–orbit coupling. A narrow gap or an overlap can change much with the method, and these results with it.", "Within 0.3 eV of their bottom, the conduction bands have minima at the zone-boundary point k = (0.5, 0.5, 0) (2 valleys), at a point near k = (0.57, 0, 0.5) (2 valleys, in one spin–orbit branch, 0.22 eV higher) and at the zone-boundary point k = (0.5, 0.5, 0.5) (2 valleys, in one spin–orbit branch, 0.22 eV higher). Here k is in the reciprocal axes of the conventional cell. Valleys with a barrier of under 15 meV between them count as one. Where the coupling parts the spins, a valley that is named for a point may lie beside it.", "If the real crystal has a gap, even HSE06 may leave it too narrow or closed, since the structure was relaxed without one, which can move the bonds that set it.", "The undoped crystal's own electrons and holes change the coefficient by 10 μV/K or more up to 10¹⁹ per cm³ at 300 K, up to 10²⁰ at 600 K and up to 10²⁰ at 900 K, and the second set's often at heavier doping and lower temperature too. Those values hang on the gap, and on giving electrons and holes the same relaxation time.", "The remaining notes are on the crystal's structure and ground state.", "The ground state's bands, in r²SCAN, touch or overlap only slightly, and that functional can close a real gap."]}, "run_times": {"this_property": ["r²SCAN+SOC single point with band energies, 11 runs (22 atoms, 192 k-points): from 52 s (bands at 8 k-points) to 1.8 min (bands at 71 k-points) on 16 vCPUs (AMD EPYC), summing to 16 min.", "Gaussian-process model of a hybrid's correction to the bands, 3 runs: 2 to 3 s each on 4 vCPUs (AMD EPYC), summing to 7 s.", "HSE06+SOC single point with band energies, 5 runs (22 atoms, 3×3×3 k-mesh, bands at 6 k-points, light settings): 1.8 to 3.0 min each on 32 vCPUs (AMD EPYC), summing to 13 min.", "BoltzTraP2, band interpolation and Boltzmann transport (22 atoms, 8 bands, 318 irreducible k-points): 3 s on 4 vCPUs (AMD EPYC).", "BoltzTraP2, band interpolation and search for valleys (22 atoms, 8 bands, 318 irreducible k-points): 3 s on 4 vCPUs (AMD EPYC).", "Together these used 11 vCPU-hours."]}}